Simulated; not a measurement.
{"material": "amorphous SiO₂/largely crystalline HfO₂ with an oxide layer of Ta, at 3.6×10¹⁴ cations/cm²", "family": "thinner and thicker dipole layers between amorphous silica and largely crystalline hafnia", "design": {"dopant": "Ta", "codopant": null, "share": 50, "cations": 4}, "added_cations_1e14_per_cm2": {"Ta": 3.63}, "method": "Learned potentials made this structure. NEP89 quenched the two films, and PET-MAD relaxed them, and then, with every mass set to 25 u, melted the middle of the stack at 5000 K, held it at 3200 K for 4.5 ps, cooled it to 1400 K in 9 ps and then to 100 K, and relaxed it. r²SCAN at 500 eV (PAW, Γ point, dipole correction) then relaxed it for up to 12 steps, towards 0.12 eV/Å. Atoms tagged 0 stayed where the potentials put them, and those tagged 2 moved as one body. The undoped stacks' and crystalline oxides' values were calculated beforehand in the DFT code, with the same PAW files. A threshold shift is the vacuum step of a blank, which is the same stack with a layer of HfO₂, less this stack's. The blank's layer has as many cations as this one. What HSE06 adds to the blank is taken from a blank with eight. No cell was tested for whether bonds still join the silica to the hafnia.", "check_against_measurements": "At this dose the method failed its check. With La, Al and Y, mean shifts from the blank were 0.165 V off, where predicting no shift gives 0.166, though the three came out in the measured order. From the stack with no layer, which wasn't the check's zero, they were 0.05 V off. The measured values were interpolated or scaled from other doses, and the other elements and quantities are unchecked at this one. Measured with Ta alone, in other stacks: about +0.1 V from a cap of unknown dose (Sato et al., VLSI Symposium 2008).", "limits": "There is no silicon channel, gate metal or fixed charge, and the layer was put at the interface by hand. The potentials have no explicit long-range electrostatics. PET-MAD's energies favour large dipoles more than r²SCAN's do, so it probably exaggerates differences between layers. The slab's free faces can set its gap. The melt's height is fixed by an assumed volume for each oxide, which the added thickness mostly repeats.", "note": "This is one small glass. Its step scatters from glass to glass by 0.6 to 1.2 V, depending on the layer, so only the mean of many is a prediction. A state's shares are as the DFT code divides it among the atoms, and another division would give other shares.", "zero_of_the_shifts": "The blank only adds HfO₂ to HfO₂, which should shift nothing, yet its vacuum step lies 0.21 ± 0.05 V from that of the stack with no layer, for an unknown cause. So the zero of these shifts is unsure by about that much, and those from the blank were mostly more negative than the measured ones.", "threshold_shift_of_all_cells_V": {"mean": -0.264, "standard_error": 0.068, "cells": 128, "mean_from_the_stack_with_no_layer": -0.051}, "r2SCAN": {"vacuum_step_hafnia_less_silica_eV": -1.316, "slab_gap_eV": 3.863, "highest_filled_state_shares": {"O": 0.96, "Si": 0.0, "Hf": 0.04, "Ta": 0.0}, "lowest_empty_state_shares": {"O": 0.35, "Si": 0.0, "Hf": 0.11, "Ta": 0.54}, "threshold_shift_V": -0.072, "largest_force_left_eV_per_angstrom": 0.089, "dopants": {"Ta": {"effective_coordination_number": 5.03, "oxygen_bond_angstrom": 1.941, "share_of_its_oxygens_on_Si": 0.26, "share_of_its_oxygens_on_Hf": 0.68}}, "Si_O_Si_bridges": 43, "oxygens_on_one_Si": 10, "O_O_bonds": 0}, "structure_from_the_learned_potentials": {"cell_angstrom": [10.5, 10.5, 28.0], "elements": "O O Si O Si O O O O O Si Si O O O O O O O Si O O Si O O O O O Si O O O O Si O Si O Si O O Si O O O Si O O O Si O Si Si Si Si Si O O O O O O O O O Si Si Si Si O Si O Si O O O Hf O O O O O O O Hf Hf O O O O O Hf Hf O O O O O O Hf Hf O O Hf O Hf O O Hf Hf O Hf Hf O O Hf O Hf O O Hf O O O O O O Hf O Hf O O Hf O O O Hf O Hf Hf O O Hf Hf O O O O O O Ta Ta O O Ta O Ta O O", "tags": "11101100100001111100010011001010101110101001101101000000001100000111111121221212111222211121221111211111122112211222122221212222112211121122211211111111111111", "positions_angstrom": [[3.593, 2.929, 11.052], [10.306, 4.727, 9.571], [1.074, 0.653, 9.066], [2.556, 7.418, 8.639], [2.168, 2.173, 11.498], [8.363, 4.295, 12.054], [2.048, 0.667, 7.812], [3.734, 3.728, 5.878], [1.249, 9.667, 9.719], [0.396, 8.59, 7.594], [4.088, 7.032, 8.288], [5.14, 9.681, 6.759], [4.251, 5.845, 7.201], [1.56, 3.669, 11.94], [5.851, 10.374, 12.456], [10.122, 3.43, 16.819], [0.251, 7.306, 9.826], [0.086, 6.124, 12.059], [7.866, 5.01, 7.489], [4.957, 4.532, 6.562], [5.914, 10.472, 7.961], [8.122, 10.468, 9.423], [1.022, 4.642, 8.452], [4.654, 8.32, 7.498], [8.829, 2.035, 10.804], [6.083, 9.088, 10.088], [7.579, 8.41, 7.79], [7.849, 2.363, 8.228], [7.947, 5.432, 16.053], [9.134, 9.117, 5.717], [9.236, 5.904, 17.043], [1.551, 3.405, 7.54], [7.015, 4.202, 9.842], [1.189, 8.236, 8.942], [9.12, 8.035, 13.637], [10.026, 6.067, 10.519], [4.997, 7.825, 12.087], [7.139, 3.821, 8.308], [3.496, 5.634, 11.695], [9.204, 5.132, 5.346], [2.765, 4.376, 11.006], [6.347, 9.361, 5.684], [3.873, 10.435, 6.086], [2.296, 4.832, 9.506], [5.211, 9.308, 11.449], [7.524, 7.031, 5.603], [6.114, 5.601, 11.77], [10.126, 1.162, 8.579], [2.306, 0.413, 6.228], [1.49, 1.765, 10.117], [7.704, 5.474, 5.94], [7.001, 9.549, 8.784], [0.225, 5.644, 5.734], [2.143, 3.384, 5.998], [7.676, 8.526, 6.164], [5.615, 3.677, 7.779], [6.231, 4.824, 5.534], [2.024, 1.841, 5.495], [4.839, 6.637, 9.663], [7.124, 2.156, 12.883], [0.423, 7.21, 5.278], [0.58, 5.734, 7.327], [1.295, 9.807, 5.562], [1.266, 4.502, 5.169], [0.193, 8.676, 6.002], [4.844, 6.445, 11.286], [7.459, 5.138, 11.055], [8.71, 1.461, 9.296], [8.425, 6.337, 10.541], [8.54, 2.705, 12.276], [9.766, 2.607, 13.303], [2.546, 9.828, 12.572], [9.307, 6.906, 20.996], [7.9, 0.92, 15.082], [7.557, 9.658, 22.77], [5.81, 8.37, 22.39], [2.635, 2.696, 17.581], [2.312, 4.386, 20.806], [3.992, 0.236, 19.058], [4.061, 1.976, 22.829], [0.549, 0.34, 19.114], [3.62, 9.747, 11.351], [4.115, 5.393, 18.977], [9.314, 3.127, 22.394], [0.559, 0.542, 21.296], [5.815, 4.378, 20.81], [0.563, 1.976, 22.823], [10.002, 0.187, 16.755], [8.095, 8.87, 16.919], [7.473, 10.387, 19.13], [9.308, 8.37, 22.389], [9.284, 9.732, 18.441], [4.054, 9.66, 22.764], [7.558, 7.218, 22.817], [2.257, 0.209, 17.039], [5.318, 9.956, 16.886], [0.624, 5.659, 19.01], [5.932, 7.596, 17.957], [7.559, 5.787, 21.29], [8.889, 9.661, 15.095], [2.426, 8.029, 17.179], [7.686, 5.505, 19.27], [1.329, 0.005, 15.105], [10.28, 10.448, 13.987], [2.167, 9.439, 18.666], [4.056, 7.22, 22.816], [4.059, 4.415, 22.762], [2.209, 4.316, 18.712], [0.74, 1.836, 17.485], [0.555, 9.661, 22.761], [4.058, 5.789, 21.29], [6.348, 4.007, 18.672], [3.855, 8.195, 19.096], [7.563, 1.974, 22.831], [4.06, 0.542, 21.302], [0.561, 4.417, 22.758], [0.652, 6.855, 16.913], [5.813, 9.628, 20.812], [2.31, 6.908, 20.992], [5.814, 3.124, 22.397], [2.312, 1.656, 21.008], [8.546, 4.47, 14.926], [5.809, 6.902, 21.0], [7.98, 2.96, 18.742], [2.307, 9.632, 20.806], [9.311, 4.381, 20.807], [2.312, 3.128, 22.392], [5.812, 1.653, 21.015], [4.197, 1.291, 17.036], [0.564, 3.099, 19.083], [9.31, 1.657, 21.01], [7.561, 0.539, 21.303], [0.45, 8.349, 15.454], [0.546, 5.801, 14.82], [5.254, 2.478, 18.053], [2.308, 8.372, 22.386], [6.721, 9.348, 14.606], [5.655, 9.442, 18.798], [0.558, 5.791, 21.284], [7.564, 4.414, 22.765], [9.303, 9.632, 20.81], [9.372, 4.372, 18.661], [10.366, 3.718, 14.812], [0.56, 7.221, 22.812], [7.337, 6.787, 15.389], [2.001, 0.906, 12.467], [4.982, 1.518, 15.128], [4.631, 7.209, 15.884], [1.133, 2.008, 15.372], [3.928, 6.9, 17.644], [6.364, 0.864, 14.047], [6.728, 4.776, 16.876], [1.463, 8.568, 12.622], [0.269, 7.329, 13.548], [0.259, 8.328, 18.367], [6.289, 8.186, 16.045], [2.38, 5.624, 17.116], [2.968, 9.891, 14.144]]}, "structure_after_r2SCAN": {"cell_angstrom": [10.5, 10.5, 28.0], "elements": "O O Si O Si O O O O O Si Si O O O O O O O Si O O Si O O O O O Si O O O O Si O Si O Si O O Si O O O Si O O O Si O Si Si Si Si Si O O O O O O O O O Si Si Si Si O Si O Si O O O Hf O O O O O O O Hf Hf O O O O O Hf Hf O O O O O O Hf Hf O O Hf O Hf O O Hf Hf O Hf Hf O O Hf O Hf O O Hf O O O O O O Hf O Hf O O Hf O O O Hf O Hf Hf O O Hf Hf O O O O O O Ta Ta O O Ta O Ta O O", "tags": "11101100100001111100010011001010101110101001101101000000001100000111111121221212111222211121221111211111122112211222122221212222112211121122211211111111111111", "positions_angstrom": [[3.609, 2.893, 10.795], [10.27, 4.676, 9.512], [1.04, 0.636, 9.033], [2.556, 7.418, 8.639], [2.284, 2.078, 11.373], [8.468, 4.197, 12.058], [2.048, 0.667, 7.812], [3.734, 3.728, 5.878], [1.255, 9.669, 9.72], [0.396, 8.59, 7.594], [4.088, 7.032, 8.288], [5.14, 9.681, 6.759], [4.251, 5.845, 7.201], [1.78, 3.528, 12.094], [6.022, 10.25, 12.323], [10.864, 3.308, 16.463], [0.232, 7.289, 9.79], [0.361, 5.898, 11.915], [7.866, 5.01, 7.489], [4.957, 4.532, 6.562], [5.914, 10.472, 7.961], [8.072, 10.504, 9.458], [1.022, 4.642, 8.452], [4.654, 8.32, 7.498], [9.038, 2.068, 10.651], [6.253, 8.854, 10.034], [7.579, 8.41, 7.79], [7.849, 2.363, 8.228], [8.619, 5.246, 15.731], [9.134, 9.117, 5.717], [9.877, 5.741, 16.731], [1.551, 3.405, 7.54], [7.07, 4.196, 9.846], [1.189, 8.236, 8.942], [9.632, 7.913, 13.437], [10.084, 6.007, 10.484], [5.072, 7.749, 12.075], [7.139, 3.821, 8.308], [3.575, 5.546, 11.726], [9.204, 5.132, 5.346], [2.815, 4.336, 10.999], [6.347, 9.361, 5.684], [3.873, 10.435, 6.086], [2.24, 4.851, 9.565], [5.388, 9.169, 11.346], [7.524, 7.031, 5.603], [6.178, 5.523, 11.781], [10.107, 1.05, 8.436], [2.306, 0.413, 6.228], [1.362, 1.778, 10.106], [7.704, 5.474, 5.94], [7.001, 9.549, 8.784], [0.225, 5.644, 5.734], [2.143, 3.384, 5.998], [7.676, 8.526, 6.164], [5.615, 3.677, 7.779], [6.231, 4.824, 5.534], [2.024, 1.841, 5.495], [4.828, 6.572, 9.66], [7.421, 1.961, 12.723], [0.423, 7.21, 5.278], [0.58, 5.734, 7.327], [1.295, 9.807, 5.562], [1.266, 4.502, 5.169], [0.193, 8.676, 6.002], [4.912, 6.364, 11.279], [7.545, 5.064, 11.095], [8.744, 1.439, 9.212], [8.499, 6.292, 10.64], [8.799, 2.619, 12.157], [10.099, 2.389, 13.056], [2.838, 9.658, 12.215], [10.019, 6.685, 20.639], [8.35, 0.757, 14.864], [8.269, 9.438, 22.413], [6.522, 8.149, 22.033], [3.275, 2.464, 17.25], [3.023, 4.165, 20.449], [4.701, 0.007, 18.73], [4.773, 1.755, 22.472], [1.229, 0.125, 18.77], [3.869, 9.643, 10.965], [4.8, 5.186, 18.636], [10.025, 2.906, 22.037], [1.27, 0.321, 20.939], [6.527, 4.157, 20.452], [1.275, 1.755, 22.466], [10.621, 0.012, 16.433], [8.72, 8.666, 16.589], [8.165, 10.176, 18.79], [10.02, 8.15, 22.032], [9.966, 9.506, 18.105], [4.766, 9.439, 22.407], [8.27, 6.997, 22.46], [2.896, -0.02, 16.717], [5.991, 9.745, 16.547], [1.334, 5.455, 18.642], [6.594, 7.359, 17.585], [8.271, 5.566, 20.933], [9.422, 9.584, 14.812], [3.083, 7.785, 16.835], [8.388, 5.309, 18.915], [1.919, -0.201, 14.82], [10.861, 10.264, 13.709], [2.816, 9.185, 18.321], [4.768, 6.999, 22.459], [4.771, 4.194, 22.405], [2.906, 4.098, 18.359], [1.376, 1.661, 17.149], [1.266, 9.44, 22.404], [4.769, 5.568, 20.933], [7.047, 3.804, 18.326], [4.54, 7.98, 18.727], [8.275, 1.753, 22.474], [4.771, 0.321, 20.945], [1.272, 4.196, 22.4], [1.336, 6.589, 16.555], [6.525, 9.408, 20.454], [3.022, 6.687, 20.635], [6.525, 2.903, 22.04], [3.024, 1.435, 20.651], [9.263, 4.308, 14.621], [6.52, 6.681, 20.643], [8.679, 2.762, 18.355], [3.018, 9.411, 20.449], [10.023, 4.16, 20.45], [3.024, 2.907, 22.035], [6.524, 1.432, 20.658], [4.812, 1.086, 16.833], [1.242, 2.897, 18.752], [10.022, 1.436, 20.653], [8.272, 0.318, 20.946], [1.102, 8.14, 15.145], [1.197, 5.631, 14.556], [5.856, 2.33, 17.805], [3.02, 8.151, 22.028], [7.295, 9.139, 14.242], [6.364, 9.205, 18.437], [1.27, 5.57, 20.927], [8.275, 4.194, 22.408], [10.015, 9.41, 20.453], [10.064, 4.182, 18.304], [11.044, 3.51, 14.392], [1.271, 7.0, 22.455], [7.979, 6.567, 15.033], [2.345, 0.746, 12.238], [5.401, 1.359, 14.909], [5.276, 6.986, 15.518], [1.748, 1.814, 15.022], [4.598, 6.67, 17.287], [6.762, 0.639, 13.875], [7.394, 4.566, 16.526], [1.828, 8.361, 12.224], [0.758, 7.177, 13.321], [0.938, 8.121, 18.017], [6.925, 7.949, 15.678], [3.086, 5.373, 16.752], [3.424, 9.626, 13.73]]}, "run_times": ["melt and quench of 2 cells with the learned potential PET-MAD, 64 runs (158 atoms): 1,997 to 5,531 s each on 4 vCPUs (AMD EPYC, Intel Xeon).", "r²SCAN relaxation, 128 runs (158 atoms): 118 to 1,079 s each on 16 vCPUs (AMD EPYC, Intel Xeon).", "HSE06 single point, 4 runs (158 atoms): 459 to 984 s each on 16 vCPUs (AMD EPYC, Intel Xeon)."]}